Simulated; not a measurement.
{"formula": "Ba2Zr7O16", "space_group": "R-3", "property": "point defect", "of": {"defect": "interstitial O"}, "method": {"name": "r²SCAN supercell at one k-point, searched from several starting structures in PBEsol, corrected for its size, and set against HSE06's band edges", "program": "VASP 6.6.1, with our DFT code for the band edges and the permittivity, and pydefect 0.10.1 for the correction"}, "notes": ["Charges from +2 to −2 were calculated, in a supercell of 75 atoms whose images lie 9.8 Å apart. There, at one mean-value k-point, away from Γ, VASP relaxed 16 defect structures with PBEsol, and then, with r²SCAN, the best at each charge that the defect held. A relaxation stops, often at its first step in the second functional, once it is predicted to gain under 4 meV more in the first or 8 meV in the second, and that gain is counted. One that runs out of steps may have up to 50 meV left. The size correction (after Kumagai and Oba) uses a static permittivity of 21 to 24 by axis.", "The remaining notes are on the crystal's structure and ground state.", "The gap in r²SCAN is typically 20 to 30% too narrow, by our tests."], "caution": "Some of these results are doubtful; see the notes after them.", "structure": {"cell": {"a": 6.479, "c": 27.197}, "sites": [["Ba", "6c", 0, 0, 0.3337], ["Zr", "3a", 0, 0, 0], ["Zr", "18f", 0.0021, 0.3689, 0.8837], ["O", "6c", 0, 0, 0.2342], ["O", "6c", 0, 0, 0.4315], ["O", "18f", 0.0054, 0.2693, 0.9551], ["O", "18f", 0.0132, 0.2889, 0.1374]], "relaxed_in": "r²SCAN", "starting_structure": "a calculated one from the Materials Project"}, "values": {"host_band_gap_eV": 5.42, "stable_charges": [2, 0, -1, -2], "further_charges_may_be_stable": true, "transition_levels": [{"charges": "+2/0", "above_valence_band_eV": 1.08, "below_conduction_band_eV": 4.34}, {"charges": "0/-1", "above_valence_band_eV": 2.1, "below_conduction_band_eV": 3.32}, {"charges": "-1/-2", "above_valence_band_eV": 2.29, "below_conduction_band_eV": 3.13}], "formation_energy_with_fermi_level_at_valence_band_top_eV": {"+2": 0.3, "+1": 1.48, "0": 2.46, "-1": 4.56, "-2": 6.86}, "formation_energy_with_fermi_level_in_mid_gap_eV": 1.43, "growth_for_these_energies": {"favours_the_defect": "most", "chemical_potentials_from_elements_at_0_K_eV": {"O": -1.1}, "in_equilibrium_with": ["the phases into which the crystal would decompose, in its place", "O₂ gas at 1000 K and 1 bar"]}, "opposite_growth": {"chemical_potentials_from_elements_at_0_K_eV": {"O": -5.42}, "in_equilibrium_with": ["the phases into which the crystal would decompose, in its place", "solid ZrO₂ from the Materials Project", "solid ZrO (structure by analogy)"], "adds_to_formation_energy_eV": 4.31}, "unpaired_electrons": {"+2": 0, "0": 0, "-1": 1, "-2": 0}, "capture_of_a_carrier": {"charge_before": -1, "captures": "electron", "zero_phonon_line_eV": 3.13, "relaxation_energy_eV": 1.38, "mean_phonon_energy_meV": 63, "huang_rhys_factor": 21.9, "classical_barrier_to_nonradiative_capture_eV": 0.55, "emission_peak_if_radiative_eV": 1.75, "emission_width_at_300_K_eV": 0.76}}, "ground_state": {"method": "r²SCAN", "program": "our DFT code", "energy_above_hull_meV_per_atom": 34, "magnetic_order": "none"}, "notes_on_the_results": {"notes": ["Aligned by the mean electrostatic potential, HSE06's valence-band top lies 0.71 eV below r²SCAN's, and its conduction-band bottom 0.41 eV above r²SCAN's, whose gap is 4.30 eV with the supercell's settings. Unless it is said below, a deep level stays put while those edges move, so its depth changes by that edge's shift.", "The level (+2/0) takes more than one electron at once, but there the charge +1 lies 0.10 eV higher, so near that a negative U isn't shown.", "At a charge of −2, it has 8 O at 2.28 to 2.53 Å and 6 Zr at 2.34 to 2.39 Å. At a charge of −1, with one unpaired electron and 90% of the atoms' spin on three O, it has 8 O at 2.12 to 2.53 Å and 6 Zr at 2.42 Å. At a charge of 0, it has 1 O at 1.48 Å. At a charge of +2, it has 2 O at 1.48 Å.", "These energies put the crystal 34 meV per atom above its competing phases of other formulas, so it is taken as level with them, which narrows the chemical potentials' range or fixes them. From its element at 0 K, whatever else that would form, it costs 1.10 eV less.", "At a charge of −1 the defect can capture an electron from the conduction-band bottom, which frees 3.13 eV. The atoms then move, by 2.9 amu^½ Å in mass-weighted distance, and give 1.38 eV to phonons, so the emission peaks at 1.75 eV. Of that relaxation, 0.35 eV is the correction for the cell's size, mostly for the ions' polarisation beyond it. The motion and its forces are only those within the cell. By the forces that set off that motion, the phonons' mean energy is 63 meV, and so the Huang–Rhys factor is 22. That makes the band 0.69 eV wide at half its height in the cold, and 0.76 eV at 300 K. The two states' parabolas cross 0.55 eV up, which is the classical barrier to capture without light. Any error in HSE06's gap passes into these energies. Stiff modes rule the phonons' mean energy, so the Huang–Rhys factor is a lower bound. The electron is taken from its band's edge, though by this method it first traps itself in this crystal, by perhaps 0.23 eV, which would lower the zero-phonon line by as much. In our tests in GaN, this method's emission peaks were 0.15 to 0.9 eV too low.", "O₂ is taken as no richer than at 1000 K and 1 bar, and all else is at 0 K. With the Fermi level less than 2.00 eV below the conduction-band bottom its energy is below zero, so it would form until it had pushed the Fermi level back.", "The charge −1 is stable by only 0.10 eV, which is within this method's error, so it may not be stable at all. Each charge's spin was chosen at a k-point that splits degenerate levels, and in PBEsol unless another came close there, so a higher one may be the true one. Only its likeliest places were calculated, so a lower one may have been missed. Only the nearest neighbours are listed, so longer bonds may be left out. HSE06 often makes so wide a gap too narrow, by a few tenths of an eV or, in the widest, by over 2 eV, so levels may lie further from one edge or both than is given, and one just inside the true gap may be missed. The edges' error also passes into the formation energies of charged states, and of those with a shallow or localised carrier."], "on_the_method": {"known_error": "This sort of defect wasn't checked systematically, but donors' levels deeper than 0.1 eV were 0.4 eV from measured ones on average, and anion vacancies' 0.6 eV; formation energies were 0.5 eV off for Schottky and Frenkel pairs, nearly all in halides, and a like calculation of neutral oxygen vacancies was 0.8 eV off."}}, "run_times": {"this_property": ["Our DFT code, r²SCAN single point (25 atoms, 32 k-points): 13 s on 4 vCPUs (Intel Xeon Platinum 8259CL).", "Our DFT code, HSE06 single point with band energies (25 atoms, 25 k-points, bands at 4 k-points): 82 s on 16 vCPUs (AMD EPYC).", "Our DFT code, r²SCAN single point with band energies (25 atoms, 81 k-points, bands at 4 k-points): 16 s on 4 vCPUs (AMD EPYC).", "Our DFT code, r²SCAN DFPT Γ-point phonons, permittivity and Born charges with their ground state (25 atoms, 32 k-points, further k-points of its own for the field's response): 55 s on 16 vCPUs (Intel Xeon).", "pydefect, finite-size charge corrections, 17 runs: 2 to 3 s each on 4 vCPUs (AMD EPYC), summing to 43 s.", "Its runs, timed or not, include those on the perfect crystal, and any on an element, but not those behind its hull of competing phases."]}}